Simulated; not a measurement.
{"material": "amorphous SiO₂/largely crystalline HfO₂ with an oxide layer of 75% Al and 25% Ba", "family": "dipole layers between amorphous silica and largely crystalline hafnia", "design": {"dopant": "Ba", "codopant": "Al", "share": 75}, "added_cations_1e14_per_cm2": {"Al": 5.44, "Ba": 1.81}, "method": "Learned potentials made this structure. NEP89 quenched the two films, and PET-MAD relaxed them, and then, with every mass set to 25 u, melted the middle of the stack at 5000 K, held it at 3200 K for 4.5 ps, cooled it to 1400 K in 9 ps and then to 100 K, and relaxed it. r²SCAN at 500 eV (PAW, Γ point, dipole correction) then relaxed it for up to 12 steps, towards 0.12 eV/Å. Atoms tagged 0 stayed where the potentials put them, and those tagged 2 moved as one body. The undoped stacks' and crystalline oxides' values were calculated beforehand in the DFT code, with the same PAW files. A threshold shift is the vacuum step of a blank, which is the same stack with a layer of HfO₂, less this stack's.", "check_against_measurements": "This method missed its check: for six elements, differences between mean shifts were 0.32 V off, where 0.25 was allowed and predicting no change gives 0.44. That supports a large change's direction, and not its size. The other quantities are unchecked. Measured with Al alone, in other stacks: +40 mV for each 10¹⁴/cm² (Suarez-Segovia et al., IEEE Electron Device Letters), and +0.12 V for 0.56 nm of its oxide (Zheng et al., IEEE Transactions on Electron Devices, 2022). No measured shift was compared for Ba.", "limits": "There is no silicon channel, gate metal or fixed charge, and the layer was put at the interface by hand. The potentials have no explicit long-range electrostatics. PET-MAD's energies favour large dipoles more than r²SCAN's do, so it probably exaggerates differences between layers. The slab's free faces can set its gap. The melt's height is fixed by an assumed volume for each oxide, which the added thickness mostly repeats.", "note": "This is one small glass. Its step scatters from glass to glass by 0.6 to 1.2 V, depending on the layer, so only the mean of many is a prediction. A state's shares are as the DFT code divides it among the atoms, and another division would give other shares.", "zero_of_the_shifts": "The blank only adds HfO₂ to HfO₂, which should shift nothing, yet its vacuum step lies 0.26 ± 0.05 V from that of the stack with no layer, for an unknown cause. So the zero of these shifts is unsure by about that much, and those from the blank were mostly more negative than the measured ones.", "threshold_shift_of_all_cells_V": {"mean": -0.43, "standard_error": 0.08, "cells": 127, "mean_from_the_stack_with_no_layer": -0.165}, "r2SCAN": {"vacuum_step_hafnia_less_silica_eV": -1.646, "slab_gap_eV": 3.877, "highest_filled_state_shares": {"O": 0.94, "Si": 0.04, "Hf": 0.0, "Al": 0.0, "Ba": 0.01}, "lowest_empty_state_shares": {"O": 0.39, "Si": 0.0, "Hf": 0.61, "Al": 0.0, "Ba": 0.0}, "threshold_shift_V": 0.307, "largest_force_left_eV_per_angstrom": 0.053, "dopants": {"Al": {"effective_coordination_number": 4.08, "oxygen_bond_angstrom": 1.78, "share_of_its_oxygens_on_Si": 0.29, "share_of_its_oxygens_on_Hf": 0.67}, "Ba": {"effective_coordination_number": 5.56, "oxygen_bond_angstrom": 2.787, "share_of_its_oxygens_on_Si": 0.77, "share_of_its_oxygens_on_Hf": 0.08}}, "Si_O_Si_bridges": 43, "oxygens_on_one_Si": 10, "O_O_bonds": 0}, "structure_from_the_learned_potentials": {"cell_angstrom": [10.5, 10.5, 29.0], "elements": "O Si O O O O Si O O O Si O O O Si O O Si O Si O Si O O O Si O Si Si O Si Si O O O O Si O O O O O Si O O O O O Si Si Si Si O O O O O O O O Si O O Si Si Si O O Si O Si O Hf O O O Hf Hf Hf O O O Hf Hf O O O Hf Hf O O Hf O O O O Hf O O Hf Hf Hf O O O O O O Hf O Hf O O O O O Hf O Hf Hf O Hf O Hf O O O O O O Hf O Hf O O O O O Hf Hf O O O O O O Al O O Ba O Al Al Ba Al O O O O Al O Al O", "tags": "1010111101100101101110101000101111011100001000010010101001000001011011002222222111221221121211111221122211222111212121212121212122112212121112111111111111111111111", "positions_angstrom": [[8.222, 2.87, 15.42], [9.276, 6.598, 8.918], [2.622, 0.011, 11.298], [2.996, 5.014, 5.201], [6.479, 2.961, 10.715], [8.706, 8.815, 11.061], [9.124, 5.122, 12.328], [1.179, 0.692, 13.61], [1.563, 6.036, 6.932], [8.411, 6.356, 10.249], [0.281, 1.419, 12.503], [9.256, 2.443, 7.486], [2.486, 1.594, 8.925], [8.233, 9.862, 13.476], [8.118, 1.306, 7.375], [9.967, 0.269, 11.697], [4.816, 4.61, 12.225], [5.619, 5.34, 8.472], [4.895, 1.06, 10.248], [3.337, 0.547, 9.993], [7.536, 4.748, 12.104], [3.418, 9.474, 7.455], [3.388, 2.755, 13.014], [8.483, 7.932, 8.4], [5.87, 2.256, 14.3], [4.455, 5.193, 5.904], [5.246, 6.572, 5.542], [1.819, 4.564, 6.268], [6.889, 1.942, 15.566], [4.248, 5.209, 7.562], [4.227, 2.427, 14.366], [0.888, 3.689, 10.455], [2.391, 5.152, 13.394], [10.19, 4.579, 11.183], [0.328, 7.123, 8.864], [6.583, 7.561, 12.056], [8.472, 10.17, 11.916], [2.385, 4.267, 10.892], [0.644, 3.569, 8.773], [4.739, 2.2, 7.618], [10.146, 8.079, 6.49], [4.772, 8.794, 6.879], [8.036, 7.397, 11.498], [6.522, 4.073, 7.953], [7.016, 1.912, 6.341], [3.622, 9.763, 9.058], [6.17, 6.789, 8.0], [7.239, 0.532, 11.323], [5.922, 2.996, 6.862], [5.887, 7.631, 6.626], [6.464, 1.438, 10.191], [8.675, 8.676, 6.974], [3.667, 1.077, 14.969], [8.685, 10.321, 7.023], [0.865, 2.307, 11.295], [0.257, 4.085, 6.165], [2.465, 3.141, 6.79], [9.21, 6.747, 12.507], [2.119, 8.528, 7.308], [7.323, 1.287, 8.789], [10.026, 3.853, 7.619], [3.101, 0.407, 6.722], [5.366, 3.873, 5.602], [6.151, 4.423, 11.302], [0.922, 7.451, 7.371], [9.567, 3.222, 14.571], [9.513, 4.652, 13.837], [9.201, 5.213, 8.019], [3.218, 4.247, 12.328], [5.667, 5.346, 10.055], [3.167, 1.871, 7.47], [7.318, 8.254, 6.136], [9.712, 2.445, 22.269], [8.357, 9.449, 23.73], [3.106, 5.945, 23.74], [8.356, 5.944, 23.731], [9.725, 5.944, 22.263], [7.055, 4.192, 23.369], [9.724, 9.446, 22.261], [9.656, 5.868, 20.144], [4.236, 0.811, 18.149], [6.78, 7.937, 18.275], [1.81, 7.695, 23.37], [7.062, 7.696, 23.361], [1.862, 6.005, 19.354], [8.298, 0.709, 21.779], [5.907, 2.447, 23.798], [0.611, 2.527, 17.51], [8.589, 7.512, 19.518], [3.048, 4.187, 21.789], [9.782, 4.022, 18.115], [1.802, 0.697, 23.377], [2.455, 9.067, 14.75], [4.091, 9.528, 20.083], [7.153, 5.817, 19.771], [6.612, 0.329, 18.825], [5.198, 9.424, 18.196], [0.654, 2.445, 23.799], [5.577, 4.193, 21.985], [2.176, 5.099, 15.425], [2.96, 4.239, 19.473], [4.472, 5.945, 22.267], [0.329, 4.193, 21.986], [5.917, 5.95, 23.789], [7.352, 8.088, 15.386], [1.399, 0.735, 16.649], [3.061, 7.697, 21.785], [5.576, 0.699, 21.985], [4.46, 2.446, 22.276], [9.495, 2.487, 20.254], [2.954, 0.815, 19.714], [0.694, 6.208, 16.06], [5.918, 9.444, 23.791], [7.09, 2.726, 19.332], [5.587, 7.697, 21.973], [9.622, 2.196, 13.329], [7.055, 0.698, 23.368], [9.796, 0.988, 18.152], [4.472, 9.447, 22.269], [0.343, 9.691, 17.694], [3.098, 2.448, 23.758], [2.399, 8.015, 19.532], [8.299, 4.186, 21.781], [8.442, 4.162, 19.69], [0.665, 5.949, 23.794], [8.793, 6.533, 17.634], [3.106, 9.448, 23.741], [1.8, 2.446, 19.237], [0.328, 0.7, 21.986], [3.047, 0.709, 21.79], [5.492, 6.133, 18.76], [4.292, 5.663, 20.251], [1.804, 4.192, 23.376], [8.349, 2.447, 23.749], [0.098, 7.836, 18.762], [0.339, 7.696, 21.976], [4.355, 2.46, 20.077], [8.312, 7.697, 21.776], [8.392, 0.88, 19.63], [0.266, 5.872, 17.926], [9.034, 9.477, 19.994], [0.664, 9.442, 23.792], [1.874, 4.256, 17.464], [1.513, 9.914, 19.589], [2.125, 8.58, 17.506], [9.711, 9.377, 16.171], [7.393, 7.031, 16.708], [4.179, 7.618, 18.581], [6.248, 5.64, 16.787], [5.472, 9.116, 13.71], [7.212, 0.399, 15.751], [5.618, 1.925, 18.687], [5.244, 4.189, 16.57], [1.207, 8.702, 12.307], [3.155, 8.194, 16.118], [4.711, 9.014, 16.365], [3.437, 6.488, 15.829], [4.022, 3.758, 15.368], [4.512, 4.363, 18.147], [8.279, 9.562, 15.222], [0.381, 3.196, 15.534], [2.12, 0.288, 15.035], [6.057, 2.597, 16.868]]}, "structure_after_r2SCAN": {"cell_angstrom": [10.5, 10.5, 29.0], "elements": "O Si O O O O Si O O O Si O O O Si O O Si O Si O Si O O O Si O Si Si O Si Si O O O O Si O O O O O Si O O O O O Si Si Si Si O O O O O O O O Si O O Si Si Si O O Si O Si O Hf O O O Hf Hf Hf O O O Hf Hf O O O Hf Hf O O Hf O O O O Hf O O Hf Hf Hf O O O O O O Hf O Hf O O O O O Hf O Hf Hf O Hf O Hf O O O O O O Hf O Hf O O O O O Hf Hf O O O O O O Al O O Ba O Al Al Ba Al O O O O Al O Al O", "tags": "1010111101100101101110101000101111011100001000010010101001000001011011002222222111221221121211111221122211222111212121212121212122112212121112111111111111111111111", "positions_angstrom": [[8.168, 2.808, 15.155], [9.276, 6.598, 8.918], [2.621, 0.015, 11.285], [2.996, 5.014, 5.201], [6.484, 2.968, 10.705], [8.75, 8.819, 10.905], [9.12, 5.186, 12.24], [1.009, 0.648, 13.445], [1.563, 6.036, 6.932], [8.393, 6.342, 10.226], [0.232, 1.437, 12.298], [9.256, 2.443, 7.486], [2.486, 1.594, 8.925], [8.421, 9.884, 13.267], [8.118, 1.306, 7.375], [9.945, 0.379, 11.346], [4.82, 4.648, 12.205], [5.619, 5.34, 8.472], [4.871, 1.092, 10.227], [3.326, 0.555, 9.982], [7.533, 4.784, 12.066], [3.418, 9.474, 7.455], [3.387, 2.699, 12.678], [8.483, 7.932, 8.4], [5.822, 2.184, 13.966], [4.455, 5.193, 5.904], [5.246, 6.572, 5.542], [1.819, 4.564, 6.268], [6.83, 1.887, 15.244], [4.248, 5.209, 7.562], [4.176, 2.351, 14.047], [0.922, 3.764, 10.399], [2.318, 5.08, 13.173], [10.232, 4.667, 11.123], [0.328, 7.123, 8.864], [6.558, 7.67, 11.896], [8.512, 10.201, 11.709], [2.441, 4.355, 10.69], [0.644, 3.569, 8.773], [4.739, 2.2, 7.618], [10.146, 8.079, 6.49], [4.772, 8.794, 6.879], [8.022, 7.452, 11.415], [6.522, 4.073, 7.953], [7.016, 1.912, 6.341], [3.622, 9.763, 9.058], [6.17, 6.789, 8.0], [7.174, 0.487, 11.26], [5.922, 2.996, 6.862], [5.887, 7.631, 6.626], [6.437, 1.455, 10.161], [8.675, 8.676, 6.974], [3.61, 0.989, 14.618], [8.685, 10.321, 7.023], [0.96, 2.397, 11.245], [0.257, 4.085, 6.165], [2.465, 3.141, 6.79], [9.171, 6.811, 12.452], [2.119, 8.528, 7.308], [7.323, 1.287, 8.789], [10.026, 3.853, 7.619], [3.101, 0.407, 6.722], [5.366, 3.873, 5.602], [6.154, 4.433, 11.284], [0.922, 7.451, 7.371], [9.517, 3.191, 14.33], [9.499, 4.683, 13.736], [9.201, 5.213, 8.019], [3.228, 4.243, 12.139], [5.652, 5.355, 10.048], [3.167, 1.871, 7.47], [7.318, 8.254, 6.136], [9.639, 2.415, 21.86], [8.284, 9.418, 23.32], [3.033, 5.914, 23.33], [8.283, 5.914, 23.322], [9.651, 5.913, 21.853], [6.982, 4.162, 22.959], [9.651, 9.416, 21.851], [9.568, 5.817, 19.738], [4.164, 0.764, 17.74], [6.714, 7.896, 17.874], [1.737, 7.664, 22.96], [6.988, 7.665, 22.951], [1.789, 5.962, 19.011], [8.225, 0.678, 21.37], [5.834, 2.416, 23.388], [0.532, 2.457, 17.212], [8.5, 7.48, 19.112], [2.975, 4.157, 21.379], [9.692, 3.97, 17.729], [1.729, 0.666, 22.967], [2.357, 9.0, 14.447], [4.05, 9.502, 19.692], [7.062, 5.785, 19.383], [6.537, 0.292, 18.432], [5.134, 9.386, 17.794], [0.581, 2.415, 23.389], [5.504, 4.162, 21.575], [2.101, 5.028, 15.178], [2.895, 4.201, 19.093], [4.399, 5.915, 21.857], [0.255, 4.162, 21.577], [5.843, 5.92, 23.38], [7.262, 8.061, 15.017], [1.377, 0.666, 16.398], [2.988, 7.667, 21.376], [5.503, 0.669, 21.575], [4.387, 2.416, 21.866], [9.413, 2.464, 19.85], [2.885, 0.758, 19.307], [0.634, 6.166, 15.749], [5.844, 9.413, 23.381], [7.005, 2.682, 18.945], [5.514, 7.666, 21.563], [9.529, 2.244, 13.031], [6.982, 0.667, 22.959], [9.712, 0.953, 17.787], [4.398, 9.416, 21.859], [0.265, 9.633, 17.425], [3.025, 2.418, 23.348], [2.349, 7.951, 19.172], [8.226, 4.156, 21.371], [8.345, 4.127, 19.286], [0.592, 5.918, 23.384], [8.715, 6.477, 17.253], [3.033, 9.418, 23.331], [1.731, 2.399, 18.917], [0.255, 0.669, 21.576], [2.974, 0.678, 21.381], [5.42, 6.1, 18.349], [4.225, 5.637, 19.846], [1.73, 4.162, 22.966], [8.276, 2.416, 23.339], [0.017, 7.775, 18.422], [0.266, 7.665, 21.567], [4.299, 2.404, 19.674], [8.239, 7.667, 21.366], [8.299, 0.857, 19.239], [0.179, 5.816, 17.601], [8.96, 9.452, 19.564], [0.591, 9.412, 23.383], [1.803, 4.202, 17.164], [1.446, 9.843, 19.284], [2.055, 8.535, 17.172], [9.605, 9.287, 15.947], [7.33, 6.971, 16.306], [4.119, 7.589, 18.199], [6.192, 5.583, 16.39], [5.359, 9.295, 13.392], [7.12, 0.337, 15.432], [5.538, 1.874, 18.296], [5.184, 4.147, 16.197], [1.106, 8.671, 12.097], [3.079, 8.11, 15.791], [4.622, 8.963, 15.979], [3.38, 6.398, 15.584], [3.941, 3.658, 15.053], [4.442, 4.328, 17.762], [8.222, 9.504, 14.952], [0.356, 3.094, 15.245], [2.056, 0.218, 14.775], [5.976, 2.548, 16.517]]}, "run_times": ["melt and quench of 2 cells with the learned potential PET-MAD, 64 runs (163 atoms): 2,420 to 5,878 s each on 4 vCPUs (AMD EPYC, Intel Xeon).", "r²SCAN relaxation, 127 runs (163 atoms): 106 to 1,000 s each on 16 vCPUs (AMD EPYC, Intel Xeon).", "HSE06 single point, 4 runs (163 atoms): 404 to 1,352 s each on 16 vCPUs (AMD EPYC, Intel Xeon)."]}